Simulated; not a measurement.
{"formula": "BaAg3Ga2", "space_group": "P6/mmm", "property": "electric field gradients and quadrupole couplings", "method": {"name": "r²SCAN", "program": "dft", "known_error": "In our tests on 74 crystals, 83 quadrupole couplings of various elements lay typically 10% from the measured ones, and within 25% four times in five, though small ones can be far off."}, "notes": ["The gradients are for atoms at rest. Vzz is the tensor's principal value of largest size. A coupling is the size of eQVzz/h, for the isotope's tabulated quadrupole moment Q (Stone, IAEA, INDC(NDS)-0833, 2021)."], "caution": "Some of these results are doubtful; see the notes after them.", "values": {"sites": {"Ba": {"Vzz_1e21_V_per_m2": 4.7, "asymmetry": 0.0, "isotope": "137Ba", "quadrupole_coupling_size_MHz": 26.8, "highest_NQR_line_MHz": 13.4}, "Ag": {"Vzz_1e21_V_per_m2": 5.13, "asymmetry": 0.23}, "Ga": {"Vzz_1e21_V_per_m2": -5.65, "asymmetry": 0.0, "Vzz_axis": "along c", "isotope": "69Ga", "quadrupole_coupling_size_MHz": 23.4, "highest_NQR_line_MHz": 11.7}}}, "structure": {"cell": {"a": 5.97, "c": 4.291}, "sites": [["Ba", "1a", 0, 0, 0], ["Ag", "3g", 0.5, 0, 0.5], ["Ga", "2c", "1/3", "2/3", 0]], "relaxed_in": "r²SCAN", "starting_structure": "a calculated one from the Alexandria database"}, "ground_state": {"method": "r²SCAN", "program": "dft", "energy_above_hull_meV_per_atom": 89, "magnetic_order": "none"}, "notes_on_the_results": {"notes": ["By Löwdin's projections, Ga's p orbital along the axis of Vzz holds 0.93 electrons, and the two across it 0.73 each on average. These counts move charge from anions to cations, so they compare only between sites with like neighbours, and to about 0.03 electron. In our tests an imbalance of under 0.2 electron followed the gradient poorly.", "At Ba and Ag, a coarser mesh of k-points may change the gradient by up to a quarter, or by 0.04 × 10²¹ V/m² where it is small.", "The remaining notes are on the crystal's structure and ground state.", "Another structure of this formula, one from Alexandria in space group Cmcm, lies 64 meV per atom below the crystal."]}, "run_times": {"this_property": ["r²SCAN single point with electric field gradients (6 atoms, 3,724 k-points): 7 s on 16 vCPUs (Intel Xeon).", "r²SCAN single point with electric field gradients (6 atoms, 1,815 k-points): 16 s on 4 vCPUs (Intel Xeon).", "r²SCAN single point (6 atoms, 972 k-points): 11 s on 4 vCPUs (AMD EPYC).", "Together these used 3.7 vCPU-minutes."]}}